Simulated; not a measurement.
{"formula": "SrNiF4", "space_group": "Cmcm", "property": "effective masses", "method": {"name": "r²SCAN+U without spin–orbit coupling or phonons, as the bare bands' conductivity masses, averaged over each edge's carriers at 300 K", "program": "The DFT code and BoltzTraP2 26.3.1"}, "notes": ["A carrier's mass is the harmonic mean over directions.", "The distance to the next band is the least at one k-point, among the states within 0.1 eV of the edge.", "The moments are held in their order, which a real crystal may have lost at 300 K. Another order, even of nearly the same energy, can halve or double a heavy mass.", "Values are capped at 50 mₑ. A heavier mass is only rough, and the interpolation's noise can make it far too light.", "These masses can depend strongly on the U, and with the same U two codes differed by a quarter in one of our tests. Real carriers in such a crystal may hop as small polarons, which are left out.", "The remaining notes are on the crystal's structure and ground state.", "In our tests on five chlorides and bromides, the gap in r²SCAN with a U was up to 1.5 eV too narrow. We have tested no fluoride, whose gap may be several eV too narrow.", "r²SCAN+U can choose the wrong magnetic order, or give one to a crystal that really has none."], "caution": "Some of these results are doubtful; see the notes after them.", "values": {"electron_mass_mₑ": 11, "electron_masses_by_direction_mₑ": {"along a": 5.1, "along c": 12, "along b": "over 50"}, "electron_density_of_states_mass_mₑ": 10, "effective_density_of_conduction_states_at_300_K_per_cm3": 8.4e+20, "distance_to_the_next_conduction_band_of_its_spin_eV": 0.0, "hole_mass_mₑ": "over 50", "hole_masses_by_direction_mₑ": {"along c": 31, "along b": "over 50", "along a": "over 50"}, "hole_density_of_states_mass_mₑ": 40, "effective_density_of_valence_states_at_300_K_per_cm3": 6.3e+21, "distance_to_the_next_valence_band_of_its_spin_eV": 0.0}, "structure": {"cell": {"a": 4.079, "b": 14.612, "c": 5.508}, "sites": [["Sr", "4c", 0, 0.3381, 0.25], ["Ni", "4c", 0, 0.094, 0.25], ["F", "4a", 0, 0, 0], ["F", "4c", 0, 0.6021, 0.25], ["F", "8f", 0, 0.19, 0.5039]], "relaxed_in": "r²SCAN+U (U = 2.4 eV on Ni)", "starting_structure": "a calculated one from the Alexandria database"}, "ground_state": {"method": "r²SCAN+U", "program": "dft", "energy_above_hull_meV_per_atom": 54, "magnetic_order": "antiferromagnetic"}, "notes_on_the_results": {"notes": ["Electrons: 5.12 mₑ along a, 12.0 along c and 260 along b, with a harmonic mean of 10.6. Their density-of-states mass, with all bands and valleys, is 10.4 mₑ. At the edge's own wavevector, the next band of its spin lies 0.15 eV higher. Among the states within 0.1 eV of the edge, that vertical distance falls to zero.", "Holes: 31.1 mₑ along c, 190 along b and 210 along a, with a harmonic mean of 71. Their density-of-states mass, with all bands and valleys, is 39.7 mₑ. Two bands of one spin meet at the edge, to within 5 meV.", "The magnetic cell is twice as large as the crystal's primitive cell. That folds the bands, so the next band can be the same one, brought from another wavevector.", "The remaining notes are on the crystal's structure and ground state.", "Another structure of this formula, one from the Materials Project in space group Cmc2_1, lies 40 meV per atom below the crystal."], "on_the_method": {"known_error": "We have no test on magnets or on bands as narrow as its electrons' and holes', whose masses depend strongly on the functional and the U, and whose real carriers often hop as small polarons."}}, "run_times": {"this_property": ["r²SCAN+U single point with band energies, 5 runs (24 atoms, 120 k-points, spin-polarised): from 30 s (bands at 53 k-points) to 87 s (bands at 320 k-points) on 16 vCPUs (AMD EPYC), summing to 4.7 min.", "BoltzTraP2, band interpolation and Boltzmann transport (24 atoms, 26 bands, 318 irreducible k-points): 10 s on 4 vCPUs (AMD EPYC).", "Together these used 76 vCPU-minutes."]}}